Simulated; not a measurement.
{"material": "amorphous Ta₈₄Te₁₆ oxide", "family": "optical oxide films and glasses", "design": {"base": "Ta", "second": "Te", "second_percent": 16, "third": null, "third_percent": 0, "fourth": null, "fourth_percent": 0}, "nominal_atomic_percent": {"O": 70.76, "Ta": 24.56, "Te": 4.68}, "method": "One cell of this glass, which learned potentials quenched from the melt and DFT then relaxed. One cell's values scatter about the glass's. Springs kept the hot anions from pairing. So fast a quench leaves more disorder than a real glass has, and the composition may really crystallise or unmix. VASP then calculated the cells in r²SCAN+rVV10 at one k-point, without spin. A cell counts as relaxed if no force is over 0.15 eV/Å. A learned potential proposes how the ions follow a strain or a field, and directions in which it slides are pinned. That can leave one cell's modulus a fifth too high. The moduli are Voigt's averages, an upper bound. Neighbours are counted within 1.32 times the cation's usual distance to its three nearest anions, and their means are over the cations. The mean bond length averages each kind of bond's median. The formation energy is from the elements' crystals and molecules, whose runs had their own cutoff and k-meshes, with no correction. The electrons' responses are plain r²SCAN's. The spectrum is of independent electrons on a finer mesh, with the empty bands raised by HSE06's shift. Tauc's line is fitted where α is 30,000 to 200,000 per cm, and no gap is given where it ends well below the cells' lowest transitions. The index is at 633 nm, from ε∞ in a finite field, with that spectrum's dispersion.", "check_against_measurements": {"summary": "Against measurements on dense films and bulk glasses of oxides and oxynitrides, this method's mean error, and its root-mean-square error in a change, were: density 1% low and 5% (45 cases); Young's modulus 18% low and 21% (29 cases); index 1% high and 3% (34 cases); dielectric constant κ 3% low and 37% (76 cases); Tauc gap 13% low and 23% (31 cases, and 1 with no value). Over amorphous materials of all sorts, they were 1% high and 2% for 50 bond lengths, and 1% high and 13% for 53 coordination numbers. No formation energy or thermal conductivity was compared.", "properties": {"density": {"bar": "met", "least_change_taken_as_resolved": "12%"}, "Young's modulus": {"bar": "missed, with an error in a change of 21% (23% among films), against a bar of 11% and 64% for predicting no change", "least_change_taken_as_resolved": "26%"}, "refractive index": {"bar": "missed, with an error in a change of 4.1% among films, against a bar of 3.5% and 19% for predicting no change", "least_change_taken_as_resolved": "7%"}, "dielectric constant κ": {"bar": "missed, with an error in a change of 37% (45% among films), against a bar of 15% and 90% for predicting no change", "least_change_taken_as_resolved": "57%"}, "Tauc gap": {"bar": "missed, with an error in a change of 23%, against a bar of 9% and 39% for predicting no change", "least_change_taken_as_resolved": "26%"}, "mean bond length": {"bar": "missed, with an error in a change of 2.7% among films, against a bar of 2% and 22% for predicting no change", "least_change_taken_as_resolved": "4%"}, "mean coordination number": {"bar": "missed, with an error in a change of 13% (15% among films), against a bar of 10% and 69% for predicting no change", "least_change_taken_as_resolved": "17%"}}}, "atoms_in_the_cell": {"O": 70, "Ta": 24, "Te": 5}, "density_g_per_cm3": 7.317, "youngs_modulus_gpa": 85.927, "mean_coordination": 5.31, "mean_bond_length_angstrom": 1.949, "formation_energy_ev_per_atom": -2.738, "static_dielectric_constant": 21.626, "refractive_index": 2.147, "tauc_gap_ev": 4.393, "bulk_modulus_gpa": 59.309, "shear_modulus_gpa": 34.138, "electronic_dielectric_constant": 4.402, "hse06_gap_between_levels_at_gamma_ev": 4.336, "failures": [], "structure_from_the_learned_potential": {"cubic_cell_side_angstrom": 11.233, "positions_angstrom": {"O": [[7.018, 1.29, 10.439], [0.134, 4.805, 0.29], [5.283, 8.248, 8.019], [6.878, 1.442, 2.839], [4.785, 6.84, 10.011], [7.038, 6.809, 4.128], [10.889, 1.82, 10.813], [2.04, 6.718, 1.091], [1.617, 4.465, 5.973], [7.833, 9.135, 6.182], [2.693, 2.539, 4.178], [9.681, 6.802, 10.809], [9.802, 10.536, 6.277], [2.364, 0.357, 10.284], [9.087, 10.397, 10.775], [0.721, 0.065, 2.651], [1.672, 6.646, 4.327], [2.287, 8.663, 2.791], [10.852, 2.945, 6.368], [4.014, 5.072, 4.888], [2.215, 1.731, 1.493], [1.355, 6.891, 7.149], [4.104, 8.695, 0.472], [6.028, 2.027, 7.986], [8.899, 4.353, 4.317], [6.17, 11.062, 6.356], [3.314, 7.903, 5.652], [2.748, 9.064, 9.121], [6.694, 9.843, 3.84], [8.155, 1.402, 5.238], [10.349, 8.274, 7.743], [3.492, 2.575, 6.52], [11.017, 8.764, 0.74], [0.192, 8.854, 4.973], [5.615, 3.365, 11.183], [8.086, 8.02, 1.363], [5.003, 1.458, 4.843], [3.813, 5.815, 7.563], [3.705, 0.055, 7.683], [9.112, 6.679, 5.969], [8.341, 4.244, 6.907], [5.232, 10.538, 9.861], [9.193, 8.427, 4.016], [9.705, 1.933, 3.045], [6.295, 6.078, 6.503], [0.696, 4.26, 3.013], [4.802, 8.206, 3.253], [8.437, 3.521, 9.454], [6.804, 8.671, 10.427], [4.679, 5.968, 1.734], [7.04, 5.662, 0.357], [1.386, 1.412, 7.631], [0.814, 1.275, 4.753], [0.925, 7.205, 9.907], [5.75, 4.458, 8.866], [4.068, 0.245, 2.48], [4.731, 3.415, 2.603], [6.521, 10.603, 1.061], [2.445, 3.05, 10.408], [11.098, 3.835, 8.822], [1.422, 9.757, 7.125], [9.586, 10.466, 2.243], [7.368, 3.86, 2.307], [8.914, 1.451, 7.76], [7.702, 10.59, 8.503], [7.45, 6.548, 8.97], [6.47, 3.733, 4.83], [2.674, 10.638, 4.583], [0.329, 10.171, 9.428], [10.723, 6.853, 2.303]], "Ta": [[9.564, 8.533, 2.229], [2.364, 0.846, 3.33], [5.908, 4.519, 1.388], [5.599, 6.281, 8.326], [2.797, 6.015, 6.06], [4.547, 8.741, 9.677], [0.533, 3.329, 10.455], [9.566, 3.166, 7.741], [0.294, 6.719, 0.366], [8.063, 2.699, 3.817], [0.896, 8.216, 8.299], [1.969, 11.035, 8.396], [7.119, 10.638, 10.303], [1.51, 2.573, 6.016], [7.846, 7.076, 10.716], [5.936, 11.129, 2.671], [8.072, 11.185, 6.741], [3.638, 7.574, 1.81], [4.604, 3.345, 4.428], [9.626, 8.586, 5.952], [7.767, 5.48, 5.478], [2.021, 8.822, 4.614], [4.906, 1.162, 6.764], [6.694, 2.974, 9.554]], "Te": [[5.996, 8.277, 4.772], [10.883, 10.646, 11.194], [3.379, 1.601, 0.042], [10.388, 0.304, 3.761], [0.039, 5.644, 3.925]]}}, "structure_relaxed_by_dft": {"cubic_cell_side_angstrom": 11.146, "positions_angstrom": {"O": [[7.3, 1.26, 10.451], [0.102, 4.662, 0.369], [5.331, 8.131, 7.845], [6.516, 1.326, 3.052], [4.83, 6.66, 9.804], [7.026, 6.926, 3.962], [10.798, 1.919, 10.309], [2.244, 6.991, 0.863], [1.528, 4.238, 5.826], [7.704, 8.529, 6.138], [2.839, 2.372, 4.193], [9.575, 6.895, 0.397], [9.409, 10.455, 6.221], [2.296, 0.258, 10.037], [8.954, 9.527, 10.697], [0.664, 11.104, 2.517], [1.206, 6.72, 4.933], [2.461, 8.319, 3.114], [10.59, 2.653, 6.576], [3.802, 5.026, 4.682], [2.181, 1.642, 1.355], [1.576, 6.322, 7.624], [4.145, 8.798, 0.366], [5.389, 1.901, 8.546], [8.869, 4.242, 4.074], [6.128, 11.143, 6.558], [3.297, 7.649, 5.747], [2.674, 8.647, 9.103], [6.819, 10.02, 4.17], [8.135, 1.603, 5.185], [10.366, 7.901, 7.461], [2.989, 2.254, 6.906], [0.003, 8.727, 0.977], [0.101, 9.066, 4.817], [5.565, 3.431, 10.877], [7.606, 8.035, 1.486], [5.108, 2.042, 5.404], [4.092, 5.492, 7.389], [3.552, 10.841, 7.484], [9.431, 6.613, 5.196], [8.605, 4.724, 6.768], [5.263, 10.455, 9.6], [9.038, 8.749, 3.841], [9.485, 1.809, 2.755], [6.453, 6.158, 6.314], [1.227, 5.353, 2.511], [5.038, 8.829, 2.931], [8.559, 3.72, 9.587], [6.6, 8.57, 10.316], [4.798, 6.108, 1.832], [6.981, 5.694, 0.26], [1.017, 0.828, 7.352], [0.643, 1.452, 4.434], [0.497, 6.894, 10.085], [6.248, 4.347, 8.43], [4.006, 0.225, 2.532], [4.602, 3.422, 2.336], [6.554, 10.556, 1.014], [2.477, 3.01, 10.199], [11.095, 4.195, 8.623], [1.469, 9.179, 6.988], [9.436, 10.414, 1.915], [7.291, 3.701, 1.996], [8.096, 2.042, 7.807], [7.913, 10.661, 8.497], [7.617, 6.627, 8.949], [6.451, 4.02, 4.466], [2.537, 10.588, 4.597], [0.289, 9.687, 9.341], [10.516, 6.882, 2.666]], "Ta": [[9.29, 8.414, 2.06], [2.292, 0.812, 3.217], [5.832, 4.522, 1.238], [5.829, 6.176, 8.164], [2.768, 5.832, 6.178], [4.566, 8.559, 9.525], [0.571, 3.417, 10.206], [9.432, 3.524, 7.831], [0.455, 6.479, 0.909], [7.916, 2.604, 3.579], [0.846, 7.756, 8.504], [1.84, 10.591, 8.227], [7.058, 10.519, 10.198], [1.264, 2.363, 6.019], [7.863, 7.161, 10.747], [5.807, 10.721, 2.657], [7.939, 0.367, 6.774], [3.813, 7.725, 1.814], [4.582, 3.438, 4.201], [9.612, 8.528, 5.807], [7.801, 5.516, 5.097], [1.969, 8.762, 4.876], [4.618, 1.21, 7.03], [6.842, 2.882, 9.507]], "Te": [[6.19, 8.358, 4.963], [10.68, 10.27, 11.069], [3.313, 1.505, 11.01], [10.192, 0.191, 3.506], [0.066, 5.545, 3.977]]}}, "run_times": ["melt and quench on the learned potential PET-MAD-S 1.6 (with VASP's single points, to correct its pressure), 6 runs (96 to 99 atoms): 3,482 to 4,492 s each on 4 vCPUs (Intel Xeon).", "r²SCAN+rVV10 relaxation in VASP, 6 runs (96 to 99 atoms): 386 to 2,611 s each on 16 vCPUs (AMD EPYC, Intel Xeon).", "r²SCAN response to a field in VASP, 4 runs (96 to 99 atoms): 2,263 to 3,132 s each on 16 vCPUs (AMD EPYC, Intel Xeon).", "r²SCAN+rVV10 force constants in VASP, 4 runs (96 to 99 atoms): 706 to 883 s each on 16 vCPUs (AMD EPYC).", "r²SCAN+rVV10 elastic constants in VASP, 6 runs (96 to 99 atoms): 774 to 1,881 s each on 16 vCPUs (AMD EPYC, Intel Xeon).", "HSE06 levels in VASP, 4 runs (96 to 99 atoms): 317 to 397 s each on 16 vCPUs (AMD EPYC, Intel Xeon).", "r²SCAN optical spectrum in VASP, 4 runs (96 to 99 atoms): 502 to 1,079 s each on 16 vCPUs (AMD EPYC, Intel Xeon)."]}